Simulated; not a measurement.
{"material": "amorphous Hf₅₁Ti₃₉Zr₁₀ oxide", "family": "amorphous high-κ oxides", "design": {"base": "Hf", "second": "Zr", "second_percent": 10, "third": "Ti", "third_percent": 39, "fourth": null, "fourth_percent": 0, "nitrogen": 0}, "nominal_atomic_percent": {"Hf": 17.0, "O": 66.67, "Ti": 13.0, "Zr": 3.33}, "method": "One cell of this glass, which learned potentials quenched from the melt and DFT then relaxed. One cell's values scatter about the glass's. Springs kept the hot anions from pairing. So fast a quench leaves more disorder than a real glass has, and the composition may really crystallise or unmix. VASP then calculated the cells in r²SCAN+rVV10 at one k-point, without spin. A cell counts as relaxed if no force is over 0.15 eV/Å. A learned potential proposes how the ions follow a strain or a field, and directions in which it slides are pinned. That can leave one cell's modulus a fifth too high. The moduli are Voigt's averages, an upper bound. Neighbours are counted within 1.32 times the cation's usual distance to its three nearest anions, and their means are over the cations. The mean bond length averages each kind of bond's median. The formation energy is from the elements' crystals and molecules, whose runs had their own cutoff and k-meshes, with no correction. The electrons' responses are plain r²SCAN's. The spectrum is of independent electrons on a finer mesh, with the empty bands raised by HSE06's shift. Tauc's line is fitted where α is 30,000 to 200,000 per cm, and no gap is given where it ends well below the cells' lowest transitions. The index is at 633 nm, from ε∞ in a finite field, with that spectrum's dispersion.", "check_against_measurements": {"summary": "Against measurements on dense films and bulk glasses of oxides and oxynitrides, this method's mean error, and its root-mean-square error in a change, were: density 1% low and 5% (45 cases); Young's modulus 18% low and 21% (29 cases); index 1% high and 3% (34 cases); dielectric constant κ 3% low and 37% (76 cases); Tauc gap 13% low and 23% (31 cases, and 1 with no value). Over amorphous materials of all sorts, they were 1% high and 2% for 50 bond lengths, and 1% high and 13% for 53 coordination numbers. No formation energy or thermal conductivity was compared.", "properties": {"density": {"bar": "met", "least_change_taken_as_resolved": "12%"}, "Young's modulus": {"bar": "missed, with an error in a change of 21% (23% among films), against a bar of 11% and 64% for predicting no change", "least_change_taken_as_resolved": "26%"}, "refractive index": {"bar": "missed, with an error in a change of 4.1% among films, against a bar of 3.5% and 19% for predicting no change", "least_change_taken_as_resolved": "7%"}, "dielectric constant κ": {"bar": "missed, with an error in a change of 37% (45% among films), against a bar of 15% and 90% for predicting no change", "least_change_taken_as_resolved": "57%"}, "Tauc gap": {"bar": "missed, with an error in a change of 23%, against a bar of 9% and 39% for predicting no change", "least_change_taken_as_resolved": "26%"}, "mean bond length": {"bar": "missed, with an error in a change of 2.7% among films, against a bar of 2% and 22% for predicting no change", "least_change_taken_as_resolved": "4%"}, "mean coordination number": {"bar": "missed, with an error in a change of 13% (15% among films), against a bar of 10% and 69% for predicting no change", "least_change_taken_as_resolved": "17%"}}}, "atoms_in_the_cell": {"Hf": 17, "O": 66, "Ti": 13, "Zr": 3}, "density_g_per_cm3": 6.923, "youngs_modulus_gpa": 132.166, "mean_coordination": 6.061, "mean_bond_length_angstrom": 2.041, "formation_energy_ev_per_atom": -3.542, "static_dielectric_constant": 21.304, "refractive_index": 2.19, "tauc_gap_ev": 4.449, "bulk_modulus_gpa": 121.774, "shear_modulus_gpa": 50.097, "electronic_dielectric_constant": 4.601, "hse06_gap_between_levels_at_gamma_ev": 4.205, "failures": [], "structure_from_the_learned_potential": {"cubic_cell_side_angstrom": 10.629, "positions_angstrom": {"Hf": [[2.762, 0.893, 3.246], [8.593, 0.373, 5.752], [6.234, 9.924, 3.239], [2.093, 1.02, 7.219], [1.507, 4.459, 6.147], [9.967, 9.498, 8.933], [9.998, 6.027, 8.196], [7.904, 0.028, 0.488], [7.343, 3.241, 6.849], [7.693, 4.19, 9.563], [4.716, 4.186, 4.279], [4.987, 2.25, 9.246], [2.203, 2.353, 0.356], [4.278, 6.56, 2.073], [2.001, 7.812, 4.007], [10.336, 2.101, 8.847], [5.2, 7.744, 5.251]], "O": [[2.347, 9.683, 7.407], [0.299, 7.875, 8.217], [8.023, 9.073, 9.698], [3.221, 7.568, 5.849], [5.278, 6.049, 3.988], [8.3, 2.481, 8.564], [1.507, 5.294, 8.027], [2.942, 7.175, 8.676], [8.75, 3.304, 3.115], [8.024, 4.969, 7.525], [10.152, 0.883, 4.324], [3.948, 8.004, 3.462], [8.927, 2.448, 5.89], [6.696, 0.968, 6.958], [6.094, 8.696, 7.226], [4.546, 2.109, 3.518], [8.601, 7.381, 7.041], [8.111, 6.286, 9.491], [5.983, 3.683, 8.331], [5.972, 3.088, 5.457], [9.528, 0.556, 9.995], [6.309, 6.364, 1.412], [10.548, 7.901, 3.183], [8.475, 5.891, 4.198], [0.028, 0.385, 7.619], [4.93, 9.945, 4.957], [1.973, 2.543, 2.442], [6.778, 9.107, 1.294], [5.864, 6.263, 6.577], [1.775, 1.441, 9.218], [7.098, 0.613, 4.476], [8.588, 4.282, 0.72], [1.978, 6.786, 2.088], [6.223, 3.217, 0.131], [3.897, 6.046, 0.023], [2.176, 0.31, 1.11], [0.374, 6.126, 10.292], [8.483, 9.944, 7.486], [10.536, 5.172, 2.154], [6.771, 8.284, 4.11], [9.921, 4.19, 9.148], [6.249, 3.923, 2.709], [5.962, 7.366, 9.456], [3.546, 4.694, 2.605], [0.078, 8.69, 0.192], [1.827, 4.395, 0.63], [10.366, 5.609, 6.255], [4.212, 9.749, 9.558], [8.812, 6.978, 1.344], [1.771, 5.782, 4.382], [0.147, 2.589, 0.208], [9.162, 9.292, 4.844], [3.878, 8.342, 0.91], [3.355, 3.574, 9.491], [1.554, 9.866, 3.533], [0.777, 8.005, 5.662], [4.385, 10.459, 2.416], [2.845, 1.125, 5.281], [6.812, 1.091, 1.865], [3.384, 4.055, 5.714], [4.24, 1.678, 0.52], [0.91, 2.742, 7.072], [0.747, 3.642, 4.335], [6.429, 0.635, 9.649], [4.144, 1.437, 7.538], [9.171, 10.266, 2.051]], "Ti": [[10.24, 9.808, 3.371], [3.757, 10.216, 0.684], [1.987, 8.007, 7.18], [6.951, 6.9, 7.784], [7.342, 7.488, 0.369], [10.462, 4.421, 0.422], [9.842, 2.705, 4.273], [6.799, 10.093, 8.176], [4.227, 7.88, 9.747], [1.631, 4.726, 2.862], [0.145, 7.282, 1.229], [5.691, 2.469, 1.759], [2.563, 5.277, 9.678]], "Zr": [[5.008, 1.186, 5.593], [9.502, 7.224, 5.196], [7.939, 5.167, 2.495]]}}, "structure_relaxed_by_dft": {"cubic_cell_side_angstrom": 10.615, "positions_angstrom": {"Hf": [[2.725, 0.974, 3.246], [8.592, 0.334, 5.866], [6.214, 9.915, 3.234], [2.057, 1.038, 7.19], [1.493, 4.483, 6.161], [10.108, 9.547, 8.991], [9.904, 6.041, 8.206], [7.957, 0.031, 0.52], [7.299, 3.198, 6.859], [7.612, 4.146, 9.57], [4.72, 4.162, 4.268], [5.058, 2.031, 9.229], [2.205, 2.421, 0.306], [4.305, 6.54, 2.008], [2.025, 7.825, 3.99], [10.303, 2.153, 8.828], [5.218, 7.707, 5.199]], "O": [[2.193, 9.681, 7.49], [0.254, 7.853, 8.197], [8.275, 9.002, 9.856], [3.222, 7.64, 5.813], [5.356, 5.999, 3.928], [8.259, 2.451, 8.579], [1.537, 5.292, 8.071], [3.033, 7.199, 8.584], [8.722, 3.307, 3.114], [7.956, 4.942, 7.514], [10.144, 0.879, 4.353], [3.976, 7.951, 3.418], [8.894, 2.42, 5.918], [6.685, 0.868, 7.014], [6.176, 8.66, 6.959], [4.51, 2.115, 3.496], [8.542, 7.307, 7.007], [7.871, 6.246, 9.479], [5.942, 3.57, 8.342], [5.931, 3.032, 5.457], [9.554, 0.614, 10.013], [6.308, 6.356, 1.365], [10.54, 7.883, 3.213], [8.489, 5.831, 4.214], [10.559, 0.457, 7.545], [4.893, 9.891, 4.907], [1.975, 2.67, 2.407], [6.759, 9.115, 1.301], [5.743, 6.193, 6.586], [1.733, 1.449, 9.202], [7.103, 0.556, 4.532], [8.544, 4.331, 0.728], [1.976, 6.798, 2.049], [6.255, 3.062, 0.129], [4.086, 6.068, 10.525], [2.097, 0.42, 1.166], [0.049, 6.225, 10.295], [8.505, 9.823, 7.592], [10.574, 5.14, 2.14], [6.784, 8.256, 4.052], [9.844, 4.203, 9.116], [6.213, 3.881, 2.663], [6.051, 7.901, 9.294], [3.534, 4.725, 2.595], [0.296, 8.752, 0.237], [1.835, 4.516, 0.378], [10.362, 5.622, 6.285], [4.045, 9.833, 9.56], [8.795, 7.03, 1.415], [1.73, 5.798, 4.389], [0.162, 2.658, 0.204], [9.17, 9.277, 4.902], [3.863, 8.336, 0.883], [3.478, 3.477, 9.446], [1.578, 9.857, 3.54], [0.784, 7.997, 5.648], [4.325, 10.466, 2.419], [2.82, 1.132, 5.279], [6.818, 1.047, 1.911], [3.367, 4.109, 5.689], [4.216, 1.628, 0.5], [0.91, 2.77, 7.076], [0.73, 3.624, 4.37], [6.453, 0.458, 9.652], [4.114, 1.346, 7.528], [9.189, 10.223, 2.081]], "Ti": [[10.245, 9.802, 3.423], [3.635, 10.213, 0.725], [1.958, 7.995, 7.158], [6.908, 6.838, 7.723], [7.39, 7.532, 0.412], [10.404, 4.477, 0.397], [9.796, 2.696, 4.297], [6.822, 9.817, 8.242], [4.233, 7.977, 9.694], [1.629, 4.719, 2.897], [0.193, 7.311, 1.236], [5.665, 2.396, 1.771], [2.794, 5.187, 9.533]], "Zr": [[5.032, 1.108, 5.627], [9.504, 7.206, 5.164], [7.867, 5.168, 2.509]]}}, "run_times": ["melt and quench on the learned potential PET-MAD-S 1.6 (with VASP's single points, to correct its pressure), 6 runs (99 to 102 atoms): 3,939 to 11,639 s each on 4 vCPUs (AMD EPYC, Intel Xeon).", "r²SCAN+rVV10 relaxation in VASP, 6 runs (99 to 102 atoms): 440 to 8,438 s each on 16 vCPUs (AMD EPYC, Intel Xeon).", "r²SCAN response to a field in VASP, 4 runs (99 to 102 atoms): 894 to 2,220 s each on 16 vCPUs (AMD EPYC, Intel Xeon).", "r²SCAN+rVV10 force constants in VASP, 4 runs (99 to 102 atoms): 765 to 1,383 s each on 16 vCPUs (AMD EPYC).", "r²SCAN+rVV10 elastic constants in VASP, 6 runs (99 to 102 atoms): 1,147 to 3,024 s each on 16 vCPUs (AMD EPYC, Intel Xeon).", "HSE06 levels in VASP, 4 runs (99 to 102 atoms): 258 to 375 s each on 16 vCPUs (AMD EPYC, Intel Xeon).", "r²SCAN optical spectrum in VASP, 4 runs (99 to 102 atoms): 631 to 1,070 s each on 16 vCPUs (AMD EPYC, Intel Xeon)."]}